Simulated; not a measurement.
{"formula": "CaCuSF", "space_group": "P4/nmm", "property": "electronic permittivity and Born charges", "method": {"name": "HSE06 perturbation theory, with the ions held, on the structure from r²SCAN", "program": "dft", "known_error": "In our tests of HSE06 on 19 crystals without moments, the electronic permittivity was typically 2% from the measured one, and at worst 35% too low."}, "notes": ["The indices and the reflectance, at normal incidence, hold well below the gap and above the vibrations, and the polarisability is by Clausius and Mossotti's relation. A single permittivity is a mean over directions, and the single index and the reflectance follow from the mean electronic permittivity. The principal indices are listed lowest first, and the birefringence is their spread.", "Tensors have x along a and y in the plane of a and b, and a Born tensor is that of the atom at its site's listed position, with a row for each direction of the field.", "The structure's stability wasn't tested in HSE06.", "The remaining notes are on the crystal's structure and ground state.", "r²SCAN puts Cu's and Ag's filled d levels too high, so such a compound's gap is typically 0.6 to 1.1 eV too narrow, and can close."], "values": {"electronic_permittivity": 4.72, "refractive_index": 2.17, "principal_refractive_indices": [1.984, 2.263, 2.263], "birefringence": 0.279, "reflectance_below_the_gap": 0.137, "electronic_polarisability_Å3_per_formula_unit": 7.93, "electronic_permittivity_tensor": [[5.12, 0, 0], [0, 5.12, 0], [0, 0, 3.94]], "born_charges_e": [{"site": "Ca", "mean": 2.78, "tensor": [[2.61, 0, 0], [0, 2.61, 0], [0, 0, 3.11]]}, {"site": "Cu", "mean": 0.73, "tensor": [[0.9, 0, 0], [0, 0.9, 0], [0, 0, 0.38]]}, {"site": "S", "mean": -1.93, "tensor": [[-2.23, 0, 0], [0, -2.23, 0], [0, 0, -1.33]]}, {"site": "F", "mean": -1.58, "tensor": [[-1.29, 0, 0], [0, -1.29, 0], [0, 0, -2.16]]}]}, "structure": {"origin_choice": 2, "cell": {"a": 3.784, "c": 8.382}, "sites": [["Ca", "2c", 0.25, 0.25, 0.3402], ["Cu", "2a", 0.75, 0.25, 0], ["S", "2c", 0.25, 0.25, 0.8247], ["F", "2b", 0.75, 0.25, 0.5]], "relaxed_in": "r²SCAN", "starting_structure": "a calculated one, made by putting other elements into a structure from the Materials Project or the Crystallography Open Database and relaxing it with the learned potential PET-OMat"}, "ground_state": {"method": "r²SCAN", "program": "dft", "energy_above_hull_meV_per_atom": 3, "magnetic_order": "none"}, "run_times": {"this_property": ["HSE06 single point (8 atoms, 75 k-points): 10 s on 16 vCPUs (AMD EPYC).", "HSE06 DFPT permittivity and Born charges with their ground state (8 atoms, 75 k-points, 256-point k-mesh for the field's response in a reduced basis, 400-point k-mesh for the sum of the electric susceptibility, 32-point k-mesh for the exact exchange in that response): 10 min on 16 vCPUs (AMD EPYC).", "Together these used 2.7 vCPU-hours."]}}